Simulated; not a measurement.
{"formula": "AlZrBr7", "space_group": "Pc", "property": "band gap", "method": {"name": "HSE06, without phonons or spin–orbit coupling, but for the values that name the coupling", "program": "dft"}, "notes": ["Coordinates of k are in the reciprocal axes of the conventional cell."], "caution": "The crystal's structure or ground state is in some doubt; see the notes after the results.", "values": {"band_gap_eV": 4.22, "gap_type": "direct", "valence_top_at": "zone-boundary point k = (0.5, 0, 0)", "conduction_bottom_at": "zone-boundary point k = (0.5, 0, 0)", "least_direct_gap_eV": 4.22, "band_gap_with_spin_orbit_eV": 4.13}, "structure": {"cell": {"a": 6.738, "b": 6.23, "c": 15.301, "beta": 89.45}, "sites": [["Al", "2a", 0, -0.1019, 0], ["Zr", "2a", 0.2096, 0.3102, 0.1502], ["Br", "2a", 0.0161, 0.4753, 0.503], ["Br", "2a", 0.0093, 0.4662, 0.7515], ["Br", "2a", 0.3191, 0.0494, 1.0041], ["Br", "2a", 0.3538, 0.0487, 0.2539], ["Br", "2a", 0.5053, 0.4613, 0.6204], ["Br", "2a", 0.8219, -0.0059, 0.8832], ["Br", "2a", 0.868, 0.0443, 0.1292]], "relaxed_in": "r²SCAN+rVV10", "starting_structure": "a calculated one from the Open Quantum Materials Database"}, "ground_state": {"method": "r²SCAN+rVV10", "program": "dft", "energy_above_hull_meV_per_atom": 34, "band_gap_eV": 3.48, "magnetic_order": "none"}, "notes_on_the_results": {"notes": ["The gap with spin–orbit coupling is HSE06's, less the 0.09 eV that the coupling takes from the gap in r²SCAN on this structure.", "The remaining notes are on the crystal's structure and ground state.", "The crystal's relaxation moved far from the starting structure."], "on_the_method": {"known_error": "In our tests on ten ionic halides to which it gave 4 to 6 eV, HSE06 was 1.1 to 2.6 eV narrower than the measured band gap."}}, "run_times": {"this_property": ["HSE06 single point with band energies (18 atoms, 8 k-points, bands at 6 k-points): 35 s on 16 vCPUs (Intel Xeon).", "r²SCAN single point (18 atoms, 18 k-points): 11 s on 4 vCPUs (AMD EPYC).", "r²SCAN single point (18 atoms, 60 k-points): 15 s on 16 vCPUs (Intel Xeon).", "r²SCAN single point with band energies, 2 runs (18 atoms, 18 k-points): 11 s (bands at 39 k-points) and 23 s (bands at 45 k-points) on 16 vCPUs.", "r²SCAN+SOC single point with band energies (18 atoms, 18 k-points, with a search for the band edges over many further k-points): 2.9 min on 16 vCPUs (Intel Xeon).", "Together these used 70 vCPU-minutes.", "Of these, the runs added for a study of the band edges with spin–orbit coupling (methods run: r²SCAN, r²SCAN+SOC) used 60 vCPU-minutes.", "A calculation may also rest on runs that weren't added for it."]}}